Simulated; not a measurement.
{"formula": "BaMnCm2S5", "space_group": "I4/mcm", "property": "electric field gradients and quadrupole couplings", "method": {"name": "r²SCAN", "program": "dft", "known_error": "In our tests on 74 crystals, none a known magnet or with a U, 83 quadrupole couplings lay typically 10% from the measured ones, but small ones can be far off, and in four salts with nearly degenerate d orbitals Fe's Mössbauer splittings were mostly 1.6 to 3 times too large."}, "notes": ["The gradients are for atoms at rest. Vzz is the tensor's principal value of largest size. A coupling is the size of eQVzz/h, for the isotope's tabulated quadrupole moment Q (Stone, IAEA, INDC(NDS)-0833, 2021). A site's number counts its element's sites in the structure's order.", "Spin–orbit coupling is left out, which can move the gradients at and beside Cm. In our tests it moved some heavy elements' by next to nothing, and Bi's in Bi₂Se₃ by over half.", "The gradients are those of the magnetic state, whose order, uneven filling of the orbitals or slight distortion can give a site a gradient or an asymmetry that the structure's symmetry forbids. Where it makes a site's atoms differ, the largest is given. An NQR line leaves out the hyperfine field of that order, which would split it.", "The remaining notes are on the crystal's structure and ground state.", "Nearly all the compounds of Cm from which the hull is built are copies of like elements' compounds, so a missing competing phase is likelier than usual.", "r²SCAN can choose the wrong magnetic order, or give one to a crystal that really has none."], "caution": "The crystal's structure or ground state is in some doubt; see the notes after the results.", "structure": {"cell": {"a": 7.815, "c": 13.701}, "sites": [["Ba", "4a", 0, 0, 0.25], ["Mn", "4b", 0, 0.5, 0.25], ["Cm", "8h", 0.162, 0.662, 0], ["S", "4c", 0, 0, 0], ["S", "16l", 0.1519, 0.6519, 0.3678]], "relaxed_in": "r²SCAN", "starting_structure": "a guess, made by putting other elements into another crystal's structure, with its cell estimated from like compounds, by learned potentials and a fit to DFT's volumes"}, "values": {"sites": {"Ba": {"Vzz_1e21_V_per_m2": -3.38, "asymmetry": 0.0, "isotope": "137Ba", "quadrupole_coupling_size_MHz": 19.3, "highest_NQR_line_MHz": 9.63}, "Mn": {"Vzz_1e21_V_per_m2": -3.61, "asymmetry": 0.05, "Vzz_axis": "along c", "isotope": "55Mn", "quadrupole_coupling_size_MHz": 28.8, "highest_NQR_line_MHz": 8.63}, "Cm": {"Vzz_1e21_V_per_m2": null}, "S1": {"Vzz_1e21_V_per_m2": -3.2, "asymmetry": 0.0, "isotope": "33S", "quadrupole_coupling_size_MHz": 5.37, "highest_NQR_line_MHz": 2.68}, "S2": {"Vzz_1e21_V_per_m2": 1.67, "asymmetry": 0.69, "isotope": "33S", "quadrupole_coupling_size_MHz": 2.8, "highest_NQR_line_MHz": 1.5}}}, "ground_state": {"method": "r²SCAN", "program": "dft", "energy_above_hull_meV_per_atom": 26, "magnetic_order": "antiferromagnetic"}, "notes_on_the_results": {"notes": ["In 10²¹ V/m², Vzz comes out as −6.76 (asymmetry 0.47) at Cm. That isn't given as a value, since the f shell may be partly filled, and this calculation can't be relied on for which of its orbitals are filled.", "By Löwdin's projections, Mn's d orbitals hold 5.43 electrons, and dxy + dx²−y² − (dxz + dyz)/2 − dz² is −0.04, with z along the axis of Vzz. These counts move charge from anions to cations, so they compare only between sites with like neighbours, and to about 0.03 electron. A positive imbalance makes Vzz more positive, but uneven p orbitals, which aren't counted, often outweigh it.", "The remaining notes are on the crystal's structure and ground state.", "In rougher runs, whose k-points may differ, another magnetic order lies only 2.8 meV per Mn or Cm atom above the one that is given, and has a gap in r²SCAN that is about 0.3 eV narrower.", "Without a U, the gap in r²SCAN of a compound with moments on an open d shell can be several times too narrow."]}, "run_times": {"this_property": ["r²SCAN single point with electric field gradients (18 atoms, 5×5×5 k-mesh, spin-polarised): 38 s on 16 vCPUs (AMD EPYC).", "r²SCAN single point (18 atoms, 5×5×5 k-mesh, spin-polarised): 46 s on 16 vCPUs (AMD EPYC).", "Together these used 22 vCPU-minutes."]}}